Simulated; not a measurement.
{"formula": "SnO2", "crystal": "SnO2", "space_group": "P4_2/mnm", "property": "how much a point defect lowers the lattice thermal conductivity", "of": {"defect": "Cl on O's site", "site": "4f (0.3058, 0.3058, 0)", "charge": 1, "unpaired_electrons": 0, "guest's_distance_from_that_site_in_r²SCAN_Å": 0.08, "masses_amu": {"Cl": 35.4, "O": 16.0}, "1e20_per_cm3_as_percent_of_the_atoms": 0.12}, "series": ["Defects on O's site in SnO2, at a charge of +1, as scatterers of heat", "Cl on O's site in SnO2, at each charge, as a scatterer of heat", "Cl on O's site in different crystals, at a charge of +1, as a scatterer of heat"], "method": {"programs": "VASP 6.6.1 for the forces, phono3py 4.13 for three-phonon scattering and the Boltzmann equation, FourPhonon 1.3 for four-phonon scattering, and our own scripts for the sum over the three lowest branches, isotope scattering (by Tamura's formula), relaxations, force constants and T-matrix", "steps": ["The defect's spin and starting structure were taken from a separate search of ours in VASP, among several structures. By that search's energies in r²SCAN, set against HSE06's band edges, this is its stable charge for Fermi levels from 0 to 2.83 eV above the valence-band top, in a gap of 2.85 eV.", "It was relaxed in r²SCAN in supercells of 72 and 192 sites, and from r²SCAN's structure in HSE06 and in PBEsol in 72, each at that method's own lattice constants, in a uniform background charge. Its distances and stretching constants are given for the large supercell in r²SCAN, and for the small one in the other two.", "In each of those, force constants were calculated for the guest and its first neighbours, and for any far-moved or spin-bearing atoms and their neighbours, by moves of ±0.02 Å, with symmetry used for equivalent atoms. In r²SCAN's small supercell that was done for the nearest 18 atoms, out to about the second neighbours, and every method takes the outer ones' part from there. HSE06 and PBEsol take the change from the small supercell to the large one from r²SCAN. Further out, to about 9 Å, the change in the force constants comes from the defect's strain and the pure crystal's third-order constants.", "Each phonon's rate of scattering is the T-matrix's, which holds to all orders for one defect in an endless crystal (after Mingo and others, 2010). It's averaged over the defect's orientations, multiplied by the concentration, and added to the phonon's other rates. A rate that is given for a frequency is a weighted mean over the phonons within about 12% of it, each scaled to it as the fourth power (or within about 20% and as the square, for the pure crystal's). So near a sharp resonance it can be far from the rate at that very frequency. Mass and bonds interfere, so their separate parts don't add up to the whole. A resonance here is a frequency at which one scattering channel's phase shift rises through an odd multiple of π/2, where that channel scatters as strongly as it can. It may be sharp or very broad, and is counted only if the shift goes on by at least 0.1π before it falls back. The shifts are found with the crystal's spectrum smoothed over about 0.2% of its highest frequency, so a resonance that needs a sharper feature of that spectrum, such as a flat band's edge, isn't counted. In 200 tests on coarser grids of frequencies and wavevectors, 96% gave the same result within 3%. In the others the lowest resonance moved by up to 60%, or was found on only one grid.", "The pure crystal was relaxed in each method, at 0 K and with no thermal expansion. HSE06's was relaxed in r²SCAN with the hybrid's change in the forces and stress added, as found in a supercell of 72 atoms.", "Its harmonic force constants come from moving each atom by ±0.02 Å, in r²SCAN in a supercell of 192 atoms. HSE06's and PBEsol's are those, plus the method's own difference from r²SCAN in 72 atoms. Each supercell has one k-point, away from Γ, and a cutoff of 420 eV. The dipoles' long-range part has VASP's Born charges in PBEsol, and the electronic permittivity in r²SCAN from our DFT code. It's multiplied by 1.06 in HSE06 and 0.89 in PBEsol, as fitted to their distant force constants.", "Its third- and fourth-order constants were fitted to the forces in small, randomly shaken supercells, in r²SCAN and in PBEsol. HSE06 has no fit of its own. It takes r²SCAN's, with the third order multiplied by 1.00, the ratio of the two methods' cubic forces in one shaken supercell.", "The conductivity is the lattice's alone, with three-phonon, four-phonon and natural isotope scattering, and is a mean over directions unless one is named. Relaxation times were summed over a mesh of 7,225 wavevectors, except in the three lowest branches, which our own script summed over 6,000 distinct ones that crowd towards Γ. There the three- and four-phonon rates are interpolated, with the three-phonon ones near Γ calculated on meshes two and four times as fine. For longer waves than were calculated, both are taken to fall as the square of the frequency. What the full solution of the Boltzmann equation adds to the relaxation times' result was taken from a mesh of 1,053 wavevectors, and the tunnelling between branches was added."], "known_error": "This method missed our pass mark against measurements at 300 K. For 11 impurities that give few free carriers, r²SCAN's added thermal resistivity is typically off by a factor of 1.6, either way, where the mark was 1.5. The worst three are off by 2.5 to 3, and the conductivity itself typically by 22%. Of 21 pairs of their samples that differ clearly, 15 are in the right order. A twelfth impurity gave no result. No oxide is in that check. It's much worse for dopants that give free carriers. For five in Si, 3C-SiC and GaN, the measured added resistivity is typically four times r²SCAN's, and can be far more, probably because the carriers' own scattering is left out. So these values aren't those of a crystal with that many free carriers. The change in the force constants is cut off beyond the nearest atoms, in every method alike. Against r²SCAN's own forces for a frozen sound wave, on ten dopants, that put the bonds' part of the scattering off by about 10% in the middle of the acoustic band, and by a typical factor of 1.5 (2.7 at worst) at the lowest frequencies tested, either way. Against published calculations of 12 defects, r²SCAN's added resistivity is within 40% for nine. For three shallow dopants it's about two to four times smaller than theirs, which we haven't explained."}, "results": {"r²SCAN": {"no_result": "Set in the endless crystal, the defect's force constants in r²SCAN leave one distortion unstable, though the supercell showed no clear instability. So it lies too near an instability for harmonic scattering rates."}, "HSE06": {"mean_conductivity_at_300_K_without_free_carriers_W_per_m_K": {"pure": 47.9, "1e17 per cm³": 47.8, "1e18 per cm³": 47.4, "1e19 per cm³": 45.6, "1e20 per cm³": 36.9, "1e21 per cm³": 17.0}, "defects_per_cm3_that_lower_it_by": {"a tenth": 2.8e+19, "half": 4.6e+20}, "with_1e20_defects_per_cm3": {"fall_at_300_K_percent": 23, "added_thermal_resistivity_at_300_K_m_K_per_kW": 6.3, "conductivity_at_300_K_with_part_of_the_scattering_W_per_m_K": {"the change of mass alone": 46.7, "the change of the bonds alone": 35.5}, "other_conductivities_W_per_m_K": {"across c, at 300 K": {"pure": 41.7, "with_defects": 31.9}, "along c, at 300 K": {"pure": 60.4, "with_defects": 46.8}, "at 200 K": {"pure": 82.1, "with_defects": 55.4}, "at 400 K": {"pure": 33.6, "with_defects": 27.6}, "at 600 K": {"pure": 21.0, "with_defects": 18.3}, "with boundaries that limit free paths to 20 nm, at 300 K": {"pure": 12.4, "with_defects": 10.9}, "with boundaries that limit free paths to 100 nm, at 300 K": {"pure": 24.1, "with_defects": 19.9}, "with boundaries that limit free paths to 1000 nm, at 300 K": {"pure": 38.1, "with_defects": 30.5}}, "below_which_half_of_the_heat_is_carried_by_relaxation_times_at_300_K": {"frequency_THz": {"pure": 3.1}, "free_path_nm": {"pure": 83}}, "mean_scattering_rates_of_phonons_at_300_K_per_ns": {"1.5 THz": {"by_the_defects": 1.2, "by_their_mass_alone": 0.02, "by_their_bonds_alone": 2.8, "in_the_pure_crystal": 14}, "2 THz": {"by_the_defects": 2.6, "by_their_mass_alone": 0.061, "by_their_bonds_alone": 3.0, "in_the_pure_crystal": 25}, "3 THz": {"by_the_defects": 46, "by_their_mass_alone": 0.29, "by_their_bonds_alone": 41, "in_the_pure_crystal": 51}, "4 THz": {"by_the_defects": 41, "by_their_mass_alone": 2.3, "by_their_bonds_alone": 40, "in_the_pure_crystal": 90}, "6 THz": {"by_the_defects": 56, "by_their_mass_alone": 26, "by_their_bonds_alone": 59, "in_the_pure_crystal": 170}, "8 THz": {"by_the_defects": 75, "by_their_mass_alone": 11, "by_their_bonds_alone": 72, "in_the_pure_crystal": 220}}}, "the_guest's_neighbours": [{"to": "1 Sn", "distance_Å": 2.35, "stretching_constant_eV_per_Å2": 9.2}, {"to": "2 Sn", "distance_Å": 2.39, "stretching_constant_eV_per_Å2": 8.0}, {"to": "1 O", "distance_Å": 2.73, "stretching_constant_eV_per_Å2": 4.3}], "O's_neighbours_in_the_pure_crystal": [{"to": "3 Sn", "distance_Å": 2.06, "stretching_constant_eV_per_Å2": 7.6}, {"to": "1 O", "distance_Å": 2.61, "stretching_constant_eV_per_Å2": 5.0}], "principal_stiffnesses_against_moving_that_atom_alone_eV_per_Å2": {"Cl": [0.9, 13.2, 25.8], "O in the pure crystal": [4.9, 16.7, 24.6]}}, "PBEsol": {"mean_conductivity_at_300_K_without_free_carriers_W_per_m_K": {"pure": 38.6, "1e17 per cm³": 38.6, "1e18 per cm³": 38.5, "1e19 per cm³": 37.6, "1e20 per cm³": 31.5, "1e21 per cm³": 17.1}, "defects_per_cm3_that_lower_it_by": {"a tenth": 4.5e+19, "half": 7e+20}, "with_1e20_defects_per_cm3": {"fall_at_300_K_percent": 18, "added_thermal_resistivity_at_300_K_m_K_per_kW": 5.9, "conductivity_at_300_K_with_part_of_the_scattering_W_per_m_K": {"the change of mass alone": 37.6, "the change of the bonds alone": 31.4}, "other_conductivities_W_per_m_K": {"across c, at 300 K": {"pure": 33.7, "with_defects": 27.6}, "along c, at 300 K": {"pure": 48.3, "with_defects": 39.2}, "at 200 K": {"pure": 65.4, "with_defects": 47.9}, "at 400 K": {"pure": 27.1, "with_defects": 23.3}, "at 600 K": {"pure": 16.9, "with_defects": 15.4}, "with boundaries that limit free paths to 20 nm, at 300 K": {"pure": 10.9, "with_defects": 9.59}, "with boundaries that limit free paths to 100 nm, at 300 K": {"pure": 20.7, "with_defects": 16.9}, "with boundaries that limit free paths to 1000 nm, at 300 K": {"pure": 31.4, "with_defects": 24.9}}, "below_which_half_of_the_heat_is_carried_by_relaxation_times_at_300_K": {"frequency_THz": {"pure": 3.0}, "free_path_nm": {"pure": 68}}, "mean_scattering_rates_of_phonons_at_300_K_per_ns": {"1.5 THz": {"by_the_defects": 0.85, "by_their_mass_alone": 0.024, "by_their_bonds_alone": 0.73, "in_the_pure_crystal": 19}, "2 THz": {"by_the_defects": 11, "by_their_mass_alone": 0.077, "by_their_bonds_alone": 4.4, "in_the_pure_crystal": 33}, "3 THz": {"by_the_defects": 41, "by_their_mass_alone": 0.98, "by_their_bonds_alone": 58, "in_the_pure_crystal": 65}, "4 THz": {"by_the_defects": 38, "by_their_mass_alone": 14, "by_their_bonds_alone": 50, "in_the_pure_crystal": 110}, "6 THz": {"by_the_defects": 64, "by_their_mass_alone": 17, "by_their_bonds_alone": 66, "in_the_pure_crystal": 170}, "8 THz": {"by_the_defects": 58, "by_their_mass_alone": 8.0, "by_their_bonds_alone": 52, "in_the_pure_crystal": 310}}}, "lowest_resonance": {"frequency_THz": 2.2}, "the_guest's_neighbours": [{"to": "1 Sn", "distance_Å": 2.37, "stretching_constant_eV_per_Å2": 8.6}, {"to": "2 Sn", "distance_Å": 2.42, "stretching_constant_eV_per_Å2": 7.2}, {"to": "1 O", "distance_Å": 2.76, "stretching_constant_eV_per_Å2": 3.7}], "O's_neighbours_in_the_pure_crystal": [{"to": "3 Sn", "distance_Å": 2.07, "stretching_constant_eV_per_Å2": 7.3}, {"to": "1 O", "distance_Å": 2.61, "stretching_constant_eV_per_Å2": 4.4}], "principal_stiffnesses_against_moving_that_atom_alone_eV_per_Å2": {"Cl": [1.7, 11.5, 22.9], "O in the pure crystal": [3.7, 15.3, 22.7]}}}, "structure": {"host": {"cell_in_Å": {"r²SCAN": {"a": 4.765, "c": 3.207}, "HSE06": {"a": 4.756, "c": 3.194}, "PBEsol": {"a": 4.772, "c": 3.216}}, "sites_in_r²SCAN": [["Sn", "2a", 0.0, 0.0, 0.0], ["O", "4f", 0.3058, 0.3058, 0.0]], "starting_structure": "a measured one from the Crystallography Open Database"}, "the_guest's_place_in_r²SCAN_as_fractions_of_the_cell": [0.293, 0.294, 0.0], "nearby_atoms_in_r²SCAN_in_Å_from_the_guest_with_x_along_a_and_y_in_the_plane_of_a_and_b": [["Cl", 0.0, 0.0, 0.0], ["Sn", -1.66, -1.66, 0.0], ["Sn", 1.15, 1.15, 1.77], ["Sn", 1.15, 1.15, -1.77], ["O", 1.92, 1.92, 0.0], ["O", -0.55, -2.39, 1.59], ["O", -2.39, -0.55, 1.59], ["O", -0.55, -2.39, -1.59], ["O", -2.39, -0.55, -1.59], ["O", -0.41, 2.47, 1.62], ["O", 2.47, -0.41, 1.62], ["O", -0.41, 2.47, -1.62], ["O", 2.47, -0.41, -1.62], ["O", 0.09, 0.09, 3.21], ["O", 0.09, 0.09, -3.21], ["O", 1.87, -2.81, 0.0], ["O", -2.81, 1.87, 0.0]]}, "notes": {"on all the methods": ["These values are for this defect alone, spread at random, with no clusters or precipitates. The higher concentrations may be far more than the crystal can dissolve.", "A charged defect comes with free carriers or with other defects that balance its charge, and their own scattering is left out, as is any heat that carriers conduct. For a shallow dopant, the free carriers can scatter more than the dopant does.", "The charge's pull on the ions is included only within the supercell. In 16 tests in r²SCAN, carrying it on to 11 Å by Coulomb's law typically raised the added resistivity by about 10% (from −4 to +21%), so it's probably a little low here, unless other charges screen that pull. The rates at the lowest frequencies typically rose by half, and at most nearly threefold, while some others fell. In 56 more tests it moved the lowest resonance by over 10% in about a tenth, and at most by a factor of two.", "In r²SCAN the defect has less symmetry in the small supercell than in the large one. So where HSE06 and PBEsol split neighbours or stiffnesses that are alike in r²SCAN, that's probably their small supercell's doing.", "Spin–orbit coupling is left out.", "In HSE06, the added resistivity at 1e20 per cm³ changes by 1.4% without the finest mesh of wavevectors, by relaxation times, and by 2.5% if the second neighbours' own force constants come from the strain alone.", "The pure crystal's own force constants and scattering rates were calculated once beforehand, in 563 core-hours, which the runs below leave out.", "VASP prints its BRMIX warning once in a charged cell's first, rough run, since that starts from neutral atoms' density. That one is harmless."], "on HSE06": ["Harmonic force constants describe that poorly, so these values are rough."]}, "run_times": ["r²SCAN relaxation in VASP (72 atoms): 1,084 s on 16 vCPUs (AMD EPYC).", "r²SCAN force constants in VASP, 3 runs (72 atoms): 1,130 to 2,437 s each on 16 vCPUs (AMD EPYC, Intel Xeon).", "the change in the force constants, and the supercell's stability, 5 runs: 2 to 3 s each on 4 vCPUs (AMD EPYC, Intel Xeon).", "r²SCAN relaxation in VASP, 4 runs (192 atoms): 1,737 to 2,300 s each on 32 vCPUs (Intel Xeon).", "r²SCAN force constants in VASP, 10 runs (192 atoms): 2,611 to 4,680 s each on 32 vCPUs (AMD EPYC, Intel Xeon).", "the T-matrix, and the Boltzmann equation in phono3py, with no result: 39 s on 16 vCPUs (AMD EPYC).", "HSE06 relaxation in VASP (72 atoms): 529 s on 32 vCPUs (AMD EPYC).", "HSE06 force constants in VASP, 7 runs (72 atoms): 994 to 1,750 s each on 32 vCPUs (AMD EPYC).", "the T-matrix, and the Boltzmann equation in phono3py, 2 runs: 208 to 211 s each on 16 vCPUs (Intel Xeon).", "the scattering's phase shifts, for any resonances, 2 runs: 66 to 72 s each on 16 vCPUs (AMD EPYC, Intel Xeon).", "PBEsol relaxation in VASP (72 atoms): 356 s on 16 vCPUs (AMD EPYC).", "PBEsol force constants in VASP (72 atoms): 2,132 s on 16 vCPUs (AMD EPYC)."]}